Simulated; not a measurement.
{"formula": "MgIrPd2B", "space_group": "P4/mmm", "property": "orbital make-up of the electronic states", "method": {"name": "r²SCAN, with Löwdin's projections of the states", "program": "our DFT code", "known_error": "In our tests on 61 crystals, our DFT code and VASP agreed within 0.05 eV on a centre and 1 point on a share nine times in ten, but another choice of orbitals often changes a share by 10 to 60% of itself, and typically moves a centre by 0.1 eV, or by 0.3 for an early metal's d and 0.7 for a metal's p."}, "notes": ["Our DFT code projects the states on free atoms' orbitals, made orthogonal by Löwdin's method, and our own script averages over energy, so counts and shares are approximate.", "A shell's centre is the mean energy of the middle 80% of its filled states, over all its element's atoms, and its marks are the means around their 10% and 90% points. Its count includes its share of the bonds, so a formally empty shell has one too.", "Energies are from the Fermi level, and states are counted down to −12 eV, or −17 for B 2p. A shell may have gaps between its marks, so its centre is a mean and needn't be a level. Weight in a distant band can pull a mark far out, and the centre too.", "Densities of states are of both spins, and are converged to about 5%, except beside narrow peaks and in dips. Those at the Fermi level are averaged over about 0.1 eV, so beside a steep edge they take in its tail.", "The rest of the states lies in shells that aren't named, such as most elements' outer s, or in no orbital, as between the atoms. Most metals' empty p shells aren't projected on, so their neighbours' counts and shares take in part of that weight.", "These states are calculated without spin–orbit coupling, which would split Ir 5d."], "structure": {"cell": {"a": 4.161, "c": 4.065}, "sites": [["Mg", "1a", 0, 0, 0], ["Ir", "1c", 0.5, 0.5, 0], ["Pd", "2e", 0, 0.5, 0.5], ["B", "1d", 0.5, 0.5, 0.5]], "relaxed_in": "r²SCAN", "starting_structure": "a calculated one from the Alexandria database"}, "values": {"filled_shells": {"Ir 5d": {"electrons_per_atom": 8.2, "centre_eV": -2.66, "lower_mark_eV": -5.7, "upper_mark_eV": -0.9}, "Pd 4d": {"electrons_per_atom": 9.3, "centre_eV": -3.39, "lower_mark_eV": -5.7, "upper_mark_eV": -1.4}, "B 2p": {"electrons_per_atom": 2.5, "centre_eV": -4.96, "lower_mark_eV": -7.1, "upper_mark_eV": -1.4}}, "states_at_the_fermi_level_per_eV_per_atom": 0.095, "mean_states_per_eV_per_atom_in_ranges_from_the_fermi_level": {"−1.5 to 0 eV": 0.76, "−0.3 to 0 eV": 0.075, "0 to 0.3 eV": 0.12, "0 to 1.5 eV": 0.28}, "shares_at_the_fermi_level_percent": {"Pd 4d": 41, "Ir 5d": 29, "B 2p": 9, "the rest": 22}, "states_at_the_fermi_level_per_eV_per_atom_of_its_element": {"Ir 5d": 0.14, "Pd 4d": 0.097, "B 2p": 0.042}}, "ground_state": {"method": "r²SCAN", "program": "our DFT code", "energy_above_hull_meV_per_atom": 97, "magnetic_order": "none"}, "notes_on_the_results": {"notes": ["Within 1.5 eV of the Fermi level the density of states, per eV and atom and averaged over about 0.1 eV, is highest (1.46) at −1.20 eV. It stays above half of that from −1.98 to −0.63 eV, which reaches beyond those 1.5 eV. Within 1.5 eV of the Fermi level it is lowest (0.066) at −0.05 eV."]}, "run_times": {"this_property": ["Our DFT code, r²SCAN single point with density of states (5 atoms, 9×9×9 k-mesh, 16×16×16 k-mesh for the density of states): 30 s on 4 vCPUs (Intel Xeon)."]}}